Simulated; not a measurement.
{"material": "amorphous SiO₂/largely crystalline HfO₂ with an oxide layer of 75% Pm and 25% Mg", "family": "dipole layers between amorphous silica and largely crystalline hafnia", "design": {"dopant": "Pm", "codopant": "Mg", "share": 25}, "added_cations_1e14_per_cm2": {"Mg": 1.81, "Pm": 5.44}, "method": "Learned potentials made this structure. NEP89 quenched the two films, and PET-MAD relaxed them, and then, with every mass set to 25 u, melted the middle of the stack at 5000 K, held it at 3200 K for 4.5 ps, cooled it to 1400 K in 9 ps and then to 100 K, and relaxed it. r²SCAN in our DFT code at 500 eV (PAW, Γ point, dipole correction) then relaxed it for up to 12 steps, towards 0.12 eV/Å. Atoms tagged 0 stayed where the potentials put them, and those tagged 2 moved as one body. The undoped stacks' and crystalline oxides' values were calculated beforehand in our DFT code, with the same PAW files. A threshold shift is the vacuum step of a blank, which is the same stack with a layer of HfO₂, less this stack's. The learned potential is poor for open 4f shells, so it melted La in place of Pm, and only the DFT relaxation tells the two apart. There Pm is trivalent, with its 4f electrons held in the core, so their levels are left out of the gap.", "check_against_measurements": "This method missed its check: for six elements, differences between mean shifts were 0.32 V off, where 0.25 was allowed and predicting no change gives 0.44. That supports a large change's direction, and not its size. The other quantities are unchecked. No measured shift was compared for Pm.", "limits": "There is no silicon channel, gate metal or fixed charge, and the layer was put at the interface by hand. The potentials have no explicit long-range electrostatics. PET-MAD's energies favour large dipoles more than r²SCAN's do, so it probably exaggerates differences between layers. The slab's free faces can set its gap. The melt's height is fixed by an assumed volume for each oxide, which the added thickness mostly repeats.", "note": "This is one small glass. Its step scatters from glass to glass by 0.6 to 1.2 V, depending on the layer, so only the mean of many is a prediction. A state's shares are as our DFT code divides it among the atoms, and another division would give other shares.", "caution": "Some of these results are doubtful; see the notes after them.", "zero_of_the_shifts": "The blank only adds HfO₂ to HfO₂, which should shift nothing, yet its vacuum step lies 0.26 ± 0.05 V from that of the stack with no layer, for an unknown cause. So the zero of these shifts is unsure by about that much, and those from the blank were mostly more negative than the measured ones.", "threshold_shift_of_all_cells_V": {"mean": -0.619, "standard_error": 0.078, "cells": 128, "mean_from_the_stack_with_no_layer": -0.355}, "r2SCAN": {"vacuum_step_hafnia_less_silica_eV": -1.043, "slab_gap_eV": 4.105, "highest_filled_state_shares": {"O": 0.93, "Si": 0.0, "Hf": 0.04, "Pm": 0.02, "Mg": 0.01}, "lowest_empty_state_shares": {"O": 0.39, "Si": 0.0, "Hf": 0.61, "Pm": 0.0, "Mg": 0.0}, "threshold_shift_V": 0.275, "largest_force_left_eV_per_angstrom": 0.056, "dopants": {"Mg": {"effective_coordination_number": 3.58, "oxygen_bond_angstrom": 1.972, "share_of_its_oxygens_on_Si": 0.43, "share_of_its_oxygens_on_Hf": 0.57}, "Pm": {"effective_coordination_number": 5.0, "oxygen_bond_angstrom": 2.34, "share_of_its_oxygens_on_Si": 0.3, "share_of_its_oxygens_on_Hf": 0.7}}, "Si_O_Si_bridges": 42, "oxygens_on_one_Si": 12, "O_O_bonds": 0}, "structure_from_the_learned_potentials": {"cell_angstrom": [10.5, 10.5, 29.0], "elements": "O Si Si O O Si Si O O Si O O O O O O Si Si O O O O O Si O O O O O Si O O Si Si Si O O O O O Si O Si O O Si O Si O O O O O O Si Si Si O Si O Si O O O O O Si Si Si O O O O O Hf O O O O O Hf O Hf O Hf O O O O Hf O O O O O Hf O Hf Hf O Hf O O Hf Hf O O O O Hf O O Hf O O Hf Hf O Hf Hf O Hf Hf O O O Hf O O O O Hf O Hf O O Hf Hf O O O O O O Pm Mg O O O O Pm O O Pm O Pm O O O Pm Pm Mg O", "tags": "1000100101101101111100110000111110100111001011001001100111001011001001112222122121212212112222211222212112121122122112121111112121122112221111111111111111111111111", "positions_angstrom": [[2.778, 2.384, 10.69], [0.858, 0.258, 6.517], [0.683, 7.931, 6.169], [0.767, 7.976, 7.799], [9.539, 7.787, 13.596], [5.648, 7.048, 6.424], [1.409, 3.101, 6.582], [3.614, 8.287, 12.003], [6.904, 7.275, 5.371], [4.189, 2.067, 11.556], [9.378, 10.059, 12.254], [8.52, 2.298, 8.044], [7.798, 9.634, 14.302], [8.905, 6.713, 18.177], [2.857, 6.079, 7.889], [3.566, 1.714, 13.017], [10.472, 6.743, 12.736], [6.381, 9.635, 13.482], [6.977, 5.698, 11.674], [0.015, 1.626, 11.036], [10.346, 3.455, 6.324], [1.143, 9.414, 5.635], [4.778, 0.782, 10.724], [0.041, 0.052, 11.237], [4.306, 6.373, 5.768], [8.108, 4.556, 6.823], [7.948, 8.412, 7.456], [8.141, 2.042, 5.571], [8.712, 3.696, 10.638], [7.873, 2.769, 9.493], [6.431, 4.098, 14.954], [2.142, 8.638, 9.8], [2.165, 8.638, 11.424], [8.178, 8.204, 5.835], [6.283, 0.24, 10.555], [1.36, 10.481, 8.04], [1.685, 6.778, 5.641], [5.283, 3.18, 11.724], [6.345, 9.53, 9.457], [1.08, 7.516, 11.89], [8.206, 0.493, 6.125], [6.148, 6.028, 7.572], [3.998, 1.017, 14.436], [6.993, 0.261, 7.22], [9.611, 5.817, 11.67], [9.296, 9.398, 13.707], [1.627, 2.932, 8.169], [8.802, 3.104, 6.648], [10.218, 9.661, 9.88], [5.395, 8.51, 7.153], [6.852, 3.969, 9.074], [6.68, 10.018, 11.94], [4.447, 6.398, 10.041], [9.749, 0.4, 6.639], [2.838, 5.842, 6.295], [2.595, 3.334, 9.395], [8.305, 5.333, 10.803], [1.499, 10.073, 11.835], [6.639, 9.308, 7.888], [1.596, 1.596, 5.949], [10.327, 1.282, 15.234], [2.412, 4.269, 6.009], [2.127, 4.798, 10.074], [7.306, 1.434, 10.174], [9.667, 7.594, 5.646], [8.064, 9.692, 5.13], [3.454, 5.473, 9.243], [0.899, 9.18, 8.89], [7.376, 5.182, 8.14], [8.283, 5.97, 9.279], [10.332, 10.189, 14.663], [3.998, 3.949, 8.839], [4.665, 6.521, 22.058], [4.335, 8.27, 23.869], [3.186, 10.021, 23.444], [7.144, 4.771, 23.823], [0.668, 4.798, 20.216], [9.588, 8.274, 23.867], [7.186, 10.024, 21.864], [8.398, 1.514, 19.326], [0.522, 1.271, 22.337], [0.61, 5.686, 13.748], [5.779, 4.77, 22.345], [8.606, 8.408, 20.006], [3.189, 3.02, 23.441], [1.891, 4.776, 23.82], [2.441, 4.913, 15.794], [7.192, 6.515, 21.862], [5.159, 6.626, 15.877], [10.131, 1.045, 18.138], [4.662, 3.021, 22.05], [4.661, 10.024, 22.059], [9.914, 6.524, 22.054], [1.89, 1.271, 23.81], [9.587, 4.776, 23.87], [2.171, 6.335, 19.729], [0.332, 3.048, 18.185], [8.442, 6.521, 23.447], [5.777, 1.273, 22.348], [9.585, 1.267, 23.865], [8.441, 3.022, 23.452], [0.928, 9.964, 18.232], [1.937, 3.025, 21.857], [7.481, 3.307, 19.536], [1.567, 3.0, 19.743], [7.192, 3.022, 21.865], [5.874, 1.41, 20.277], [9.913, 3.025, 22.061], [0.582, 1.284, 20.159], [1.793, 9.544, 16.148], [9.907, 10.021, 22.048], [7.146, 8.271, 23.815], [9.905, 4.892, 18.269], [1.937, 10.018, 21.856], [1.941, 6.52, 21.857], [4.62, 2.979, 19.743], [7.491, 6.709, 19.763], [4.331, 1.276, 23.869], [5.204, 7.0, 11.768], [3.189, 6.52, 23.445], [1.116, 6.18, 18.028], [7.392, 10.088, 19.616], [10.131, 8.322, 18.501], [3.112, 1.768, 19.307], [8.152, 3.865, 17.706], [3.163, 4.433, 19.434], [0.528, 4.775, 22.342], [0.009, 2.312, 14.031], [1.894, 8.273, 23.814], [5.518, 0.271, 14.255], [0.895, 8.04, 20.124], [8.44, 10.02, 23.446], [7.143, 1.275, 23.824], [1.065, 6.274, 15.769], [6.094, 8.38, 20.116], [4.334, 4.767, 23.864], [0.526, 8.275, 22.339], [5.775, 8.272, 22.345], [2.385, 7.776, 15.189], [3.327, 9.606, 17.344], [5.903, 4.538, 20.281], [8.907, 9.909, 18.113], [4.539, 5.805, 13.057], [3.524, 7.623, 19.283], [5.104, 8.163, 17.645], [4.074, 7.273, 14.394], [2.913, 10.407, 14.704], [0.97, 1.074, 16.363], [5.735, 2.993, 18.123], [6.295, 10.257, 17.942], [4.412, 4.397, 16.364], [9.866, 5.248, 16.233], [4.406, 2.072, 15.583], [0.584, 3.401, 12.223], [5.764, 8.159, 13.482], [6.68, 1.529, 16.454], [9.041, 1.495, 16.219], [8.587, 4.894, 19.985], [0.253, 8.128, 16.532], [2.766, 9.902, 19.618], [7.567, 5.734, 16.122], [5.904, 4.355, 13.071], [6.402, 6.284, 18.167]]}, "structure_after_r2SCAN": {"cell_angstrom": [10.5, 10.5, 29.0], "elements": "O Si Si O O Si Si O O Si O O O O O O Si Si O O O O O Si O O O O O Si O O Si Si Si O O O O O Si O Si O O Si O Si O O O O O O Si Si Si O Si O Si O O O O O Si Si Si O O O O O Hf O O O O O Hf O Hf O Hf O O O O Hf O O O O O Hf O Hf Hf O Hf O O Hf Hf O O O O Hf O O Hf O O Hf Hf O Hf Hf O Hf Hf O O O Hf O O O O Hf O Hf O O Hf Hf O O O O O O Pm Mg O O O O Pm O O Pm O Pm O O O Pm Pm Mg O", "tags": "1000100101101101111100110000111110100111001011001001100111001011001001112222122121212212112222211222212112121122122112121111112121122112221111111111111111111111111", "positions_angstrom": [[2.703, 2.364, 10.73], [0.858, 0.258, 6.517], [0.683, 7.931, 6.169], [0.767, 7.976, 7.799], [9.585, 7.635, 13.45], [5.648, 7.048, 6.424], [1.409, 3.101, 6.582], [3.643, 8.302, 11.929], [6.904, 7.275, 5.371], [4.15, 1.997, 11.521], [9.271, 9.951, 12.165], [8.52, 2.298, 8.044], [7.809, 9.44, 14.233], [8.878, 6.383, 18.033], [2.857, 6.079, 7.889], [3.661, 1.519, 12.987], [10.551, 6.602, 12.63], [6.37, 9.52, 13.475], [6.986, 5.668, 11.654], [-0.063, 1.539, 10.974], [10.346, 3.455, 6.324], [1.143, 9.414, 5.635], [4.726, 0.777, 10.586], [-0.03, -0.027, 11.206], [4.306, 6.373, 5.768], [8.108, 4.556, 6.823], [7.948, 8.412, 7.456], [8.141, 2.042, 5.571], [8.684, 3.64, 10.643], [7.844, 2.738, 9.485], [6.363, 3.938, 14.903], [2.156, 8.671, 9.78], [2.169, 8.597, 11.398], [8.178, 8.204, 5.835], [6.233, 0.222, 10.536], [1.36, 10.481, 8.04], [1.685, 6.778, 5.641], [5.218, 3.138, 11.664], [6.363, 9.5, 9.46], [1.168, 7.373, 11.805], [8.206, 0.493, 6.125], [6.148, 6.028, 7.572], [4.02, 0.865, 14.436], [6.993, 0.261, 7.22], [9.658, 5.696, 11.581], [9.286, 9.226, 13.593], [1.627, 2.932, 8.169], [8.802, 3.104, 6.648], [10.176, 9.592, 9.84], [5.395, 8.51, 7.153], [6.852, 3.969, 9.074], [6.558, 10.048, 11.962], [4.44, 6.369, 10.006], [9.749, 0.4, 6.639], [2.838, 5.842, 6.295], [2.566, 3.313, 9.422], [8.295, 5.291, 10.776], [1.399, 9.97, 11.853], [6.639, 9.308, 7.888], [1.596, 1.596, 5.949], [10.277, 1.074, 15.116], [2.412, 4.269, 6.009], [2.093, 4.783, 10.065], [7.276, 1.406, 10.164], [9.667, 7.594, 5.646], [8.064, 9.692, 5.13], [3.426, 5.445, 9.243], [0.899, 9.18, 8.89], [7.376, 5.182, 8.14], [8.301, 5.948, 9.265], [10.355, 9.996, 14.519], [3.974, 3.916, 8.863], [4.681, 6.152, 21.901], [4.351, 7.902, 23.712], [3.202, 9.652, 23.286], [7.16, 4.402, 23.666], [0.706, 4.443, 20.064], [9.604, 7.905, 23.709], [7.203, 9.656, 21.706], [8.355, 1.198, 19.135], [0.539, 0.902, 22.18], [0.636, 5.472, 13.604], [5.796, 4.402, 22.188], [8.628, 8.076, 19.87], [3.206, 2.652, 23.284], [1.908, 4.408, 23.662], [2.547, 4.774, 15.779], [7.208, 6.146, 21.704], [5.192, 6.425, 15.874], [10.09, 0.727, 17.979], [4.679, 2.652, 21.893], [4.677, 9.655, 21.902], [9.93, 6.156, 21.896], [1.906, 0.902, 23.652], [9.603, 4.408, 23.713], [2.178, 5.988, 19.587], [0.312, 2.724, 18.057], [8.459, 6.153, 23.289], [5.794, 0.905, 22.191], [9.601, 0.898, 23.708], [8.457, 2.654, 23.294], [0.9, 9.654, 18.048], [1.953, 2.656, 21.7], [7.479, 3.001, 19.384], [1.572, 2.633, 19.588], [7.209, 2.653, 21.708], [5.897, 1.035, 20.115], [9.929, 2.656, 21.904], [0.562, 0.925, 19.994], [1.786, 9.277, 16.015], [9.923, 9.653, 21.891], [7.162, 7.902, 23.658], [9.923, 4.567, 18.1], [1.953, 9.65, 21.699], [1.958, 6.152, 21.7], [4.615, 2.575, 19.597], [7.514, 6.375, 19.628], [4.348, 0.907, 23.712], [5.17, 6.951, 11.746], [3.205, 6.152, 23.287], [1.07, 5.929, 17.911], [7.391, 9.754, 19.454], [10.128, 7.982, 18.343], [3.11, 1.34, 19.247], [8.132, 3.584, 17.544], [3.168, 4.053, 19.188], [0.544, 4.407, 22.185], [-0.075, 2.152, 13.948], [1.91, 7.904, 23.656], [5.562, 0.119, 14.364], [0.913, 7.72, 19.97], [8.457, 9.652, 23.288], [7.159, 0.907, 23.667], [1.08, 6.017, 15.641], [6.118, 8.027, 19.937], [4.35, 4.398, 23.707], [0.543, 7.906, 22.181], [5.791, 7.904, 22.188], [2.312, 7.561, 14.972], [3.301, 9.163, 17.239], [5.889, 4.153, 20.136], [8.896, 9.575, 17.975], [4.487, 5.725, 12.981], [3.519, 7.316, 19.232], [5.102, 7.839, 17.679], [4.094, 7.063, 14.425], [2.941, 10.245, 14.676], [0.92, 0.848, 16.246], [5.721, 2.65, 17.971], [6.287, 9.881, 17.768], [4.511, 4.186, 16.371], [9.863, 4.98, 16.08], [4.401, 1.923, 15.588], [0.375, 3.306, 12.17], [5.743, 8.054, 13.457], [6.625, 1.206, 16.398], [8.959, 1.198, 16.081], [8.619, 4.552, 19.837], [0.221, 7.844, 16.372], [2.614, 9.529, 19.455], [7.56, 5.408, 16.134], [5.84, 4.27, 13.042], [6.372, 5.887, 18.083]]}, "notes_on_the_results": {"known_limit": "Where our DFT code holds a lanthanide's 4f shell in the core, it uses pslibrary's PAW files with an added f projector. That projector was set by agreement with VASP, so a repeat in VASP isn't wholly independent. "}, "run_times": ["melt and quench of 2 cells with the learned potential PET-MAD, 64 runs (163 atoms): 2,687 to 6,973 s each on 4 vCPUs (AMD EPYC, Intel Xeon).", "r²SCAN relaxation in our DFT code, 128 runs (163 atoms): 160 to 1,145 s each on 16 vCPUs (AMD EPYC, Intel Xeon).", "HSE06 single point in our DFT code, 4 runs (163 atoms): 549 to 961 s each on 16 vCPUs (AMD EPYC, Intel Xeon)."]}